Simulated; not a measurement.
{"series": "Ru on Bi's site in different crystals", "what_changes": "the host, in order of its band gap", "about": "These values are gathered from the members' own records, and the series may have further members that aren't given here. A pair of members is compared in the methods that have both. The methods disagree on it if two put it in opposite orders, each by more than any stated margin, and it's otherwise too close to tell if one is within that margin. Signs are counted likewise. A percentage is null where the mean size is within the margin. Agreement between methods doesn't show that they're right.", "quantities": [{"quantity": "the donor level, at which it stops being positive, in eV below the conduction-band bottom", "methods_and_checks": ["Each member is one guest atom in a supercell at one k-point, corrected for the cell's size, and usually by a larger cell in r²SCAN, which in narrow gaps has four. With VASP its structures were searched for in PBEsol and relaxed in r²SCAN, with rVV10 where that is named. The hybrids HSE06 and DD-RSH-CAM, in our DFT code, start mainly from those and from each other's, and r²SCAN's levels are set against HSE06's band edges, so the three aren't independent. Spin–orbit coupling is left out. Where an element has several sites, members may be on different ones. A value that isn't settled is left out, and the members' own records have further doubts. On 104 measured levels r²SCAN was 14% of the gap off on average, which passed our mark. It missed on 3d metals on a site and in Ge. On 105 measured levels HSE06 was 13% of the gap off on average, which passed our mark. It missed on 3d metals on a site, on interstitials and in Ge. On 98 measured levels DD-RSH-CAM was 16% of the gap off on average, which passed our mark. It missed on 3d metals on a site, on interstitials, in Ge, on single acceptors, on interstitial hydrogen and on 3d metals. The tests of the method as it's run here weren't blind: the calculation, and our rules for which values count, were refined after results on those cases had been seen, though nothing was fitted to them. In earlier blind tests against measurement, all three passed our mark on hydrogen and missed it on single donors, and r²SCAN passed it on 3d metals and missed it on single acceptors. A level in the gap is never negative, so the tally of signs says nothing here."], "members": [{"member": "BiSbTe3 (P2/m)", "note": "None was found in each method."}, {"member": "Bi2Te3 (R-3m)", "note": "None was found in HSE06 and DD-RSH-CAM.", "r²SCAN+rVV10": 0.71}, {"member": "SrBi2Ta2O9 (Cmc2_1)", "note": "It isn't settled in DD-RSH-CAM.", "r²SCAN": 1.36, "HSE06": 1.56}]}, {"quantity": "the acceptor level, at which it turns negative, in eV above the valence-band top", "methods_and_checks": ["Each member is one guest atom in a supercell at one k-point, corrected for the cell's size, and usually by a larger cell in r²SCAN, which in narrow gaps has four. With VASP its structures were searched for in PBEsol and relaxed in r²SCAN, with rVV10 where that is named. The hybrids HSE06 and DD-RSH-CAM, in our DFT code, start mainly from those and from each other's, and r²SCAN's levels are set against HSE06's band edges, so the three aren't independent. Spin–orbit coupling is left out. Where an element has several sites, members may be on different ones. A value that isn't settled is left out, and the members' own records have further doubts. On 104 measured levels r²SCAN was 14% of the gap off on average, which passed our mark. It missed on 3d metals on a site and in Ge. On 105 measured levels HSE06 was 13% of the gap off on average, which passed our mark. It missed on 3d metals on a site, on interstitials and in Ge. On 98 measured levels DD-RSH-CAM was 16% of the gap off on average, which passed our mark. It missed on 3d metals on a site, on interstitials, in Ge, on single acceptors, on interstitial hydrogen and on 3d metals. The tests of the method as it's run here weren't blind: the calculation, and our rules for which values count, were refined after results on those cases had been seen, though nothing was fitted to them. In earlier blind tests against measurement, all three passed our mark on hydrogen and missed it on single donors, and r²SCAN passed it on 3d metals and missed it on single acceptors. A level in the gap is never negative, so the tally of signs says nothing here."], "members": [{"member": "BiSbTe3 (P2/m)", "note": "A hydrogen-like model gives it in r²SCAN+rVV10 and DD-RSH-CAM.", "r²SCAN+rVV10": 0.0, "HSE06": 0.03, "DD-RSH-CAM": 0.0}, {"member": "Bi2Te3 (R-3m)", "r²SCAN+rVV10": 0.35, "HSE06": 0.33, "DD-RSH-CAM": 0.25}, {"member": "SrBi2Ta2O9 (Cmc2_1)", "note": "It isn't settled in DD-RSH-CAM.", "r²SCAN": 3.08, "HSE06": 2.98}], "agreement": {"margin": 0.05, "all methods": {"on_each_member's_sign": {"agree": 2, "disagree": 0, "too_close_to_tell": 1}, "on_each_pair's_order": {"agree": 1, "disagree": 0}}, "r²SCAN+rVV10 against HSE06": {"on_each_member's_sign": {"agree": 1, "disagree": 0, "too_close_to_tell": 1}, "on_each_pair's_order": {"agree": 1, "disagree": 0}, "mean_difference": -0.005, "mean_absolute_difference_as_percent_of_the_mean_size": 13.9, "mean_absolute_difference_in_changes_between_members_as_percent_of_their_mean_size": 16.7}, "DD-RSH-CAM against HSE06": {"on_each_member's_sign": {"agree": 1, "disagree": 0, "too_close_to_tell": 1}, "on_each_pair's_order": {"agree": 1, "disagree": 0}, "mean_difference": -0.055, "mean_absolute_difference_as_percent_of_the_mean_size": 30.6, "mean_absolute_difference_in_changes_between_members_as_percent_of_their_mean_size": 16.7}}}, {"quantity": "formation energy from the elements at 0 K, with the Fermi level in mid-gap, in eV", "methods_and_checks": ["The guest comes from its element at 0 K, and any atom that it replaces returns to its own, so no compound limits their chemical potentials. The Fermi level is in the middle of HSE06's gap, and each method has its own lowest charge there. The elements have r²SCAN's structures and magnetic orders in each method, but for weak moments and moves worth under 0.05 eV, and any change that r²SCAN found in a larger supercell is added in each. Unless it's noted otherwise, the r²SCAN and rev-vdW-DF2 values are VASP's, shifted by our DFT code's difference from it on single points in r²SCAN. The HSE06 value comes from the same code and supercells as its levels, with no dispersion forces. The rev-vdW-DF2 value comes from single points in VASP on r²SCAN's structures and spins, at each charge within 0.5 eV of the lowest in r²SCAN. HSE06's and rev-vdW-DF2's formation energies haven't been checked against measurements."], "members": [{"member": "BiSbTe3 (P2/m)", "note": "HSE06's value rests on elemental Ru, and a hybrid is poorly suited to a metal with partly filled d bands.", "r²SCAN+rVV10": 0.98, "HSE06": 0.35, "rev-vdW-DF2": 1.13}, {"member": "Bi2Te3 (R-3m)", "note": "HSE06's value rests on elemental Ru, and a hybrid is poorly suited to a metal with partly filled d bands.", "r²SCAN+rVV10": 1.4, "HSE06": 0.72, "rev-vdW-DF2": 1.55}, {"member": "SrBi2Ta2O9 (Cmc2_1)", "note": "The charge in mid-gap is +2 in r²SCAN, +1 in HSE06, +2 in rev-vdW-DF2. HSE06's value rests on elemental Ru, and a hybrid is poorly suited to a metal with partly filled d bands. The shift of VASP's values is 0.24 eV downwards.", "r²SCAN": 2.21, "HSE06": 1.86, "rev-vdW-DF2": 2.78}], "agreement": {"margin": 0.1, "all methods": {"on_each_member's_sign": {"agree": 3, "disagree": 0}, "on_each_pair's_order": {"agree": 3, "disagree": 0}}, "rev-vdW-DF2 against HSE06": {"on_each_member's_sign": {"agree": 3, "disagree": 0}, "on_each_pair's_order": {"agree": 3, "disagree": 0}, "mean_difference": 0.843, "mean_absolute_difference_as_percent_of_the_mean_size": 86.3, "mean_absolute_difference_in_changes_between_members_as_percent_of_their_mean_size": 9.3}, "r²SCAN+rVV10 against HSE06": {"on_each_member's_sign": {"agree": 2, "disagree": 0}, "on_each_pair's_order": {"agree": 1, "disagree": 0}, "mean_difference": 0.655, "mean_absolute_difference_as_percent_of_the_mean_size": 122.4, "mean_absolute_difference_in_changes_between_members_as_percent_of_their_mean_size": 13.5}}}]}